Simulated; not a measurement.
{"formula": "Si3P4", "space_group": "P-43m", "property": "Seebeck coefficient against doping and temperature", "of": {"carriers": "electrons"}, "method": {"name": "Boltzmann equation at a constant relaxation time, on HSE06's bands with spin–orbit coupling, as our own script fitted them to its levels and r²SCAN's", "program": "The DFT code and BoltzTraP2 26.3.1", "known_error": "In our tests on 16 doped crystals with gaps under 1 eV in r²SCAN, it missed 66 measured coefficients by 20 μV/K in the median, and nine in ten by under 70."}, "notes": ["BoltzTraP2 interpolated the bands from 281 k-points that symmetry leaves distinct, and misses further points near the edges by about 1 meV.", "Each mass is that of one parabolic band with as many electrons and the same conductivity or Seebeck coefficient. Those are of the electrons alone, and count the undoped crystal's own among them.", "While one sign of carrier conducts, the coefficient depends on how the relaxation time changes with energy, and not on its length. The second set of values has scattering in proportion to the density of states, which in doped crystals missed measurements by more, nearly always falling short, and sometimes had the wrong sign.", "Doping only moves the Fermi level in the static crystal's bands, which is crude at 10²¹ per cm³. Phonon drag and polarons are left out, and whether the crystal can be so doped or so heated isn't calculated."], "caution": "Some of these results are doubtful; see the notes after them.", "values": {"net_doping_per_cm3": [1e+18, 1e+19, 1e+20, 1e+21], "seebeck_coefficient_microvolt_per_K": {"300 K": [-497, -301, -125, -37], "600 K": [-586, -389, -200, -73], "900 K": [-483, -444, -254, -107]}, "seebeck_coefficient_with_scattering_by_density_of_states_microvolt_per_K": {"300 K": [-449, -256, -93, -12], "600 K": [-538, -342, -156, -35], "900 K": [-547, -391, -200, -60]}, "conductivity_over_relaxation_time_1e18_per_ohm_m_s": {"300 K": [0.06, 0.6, 5.9, 53], "600 K": [0.058, 0.58, 5.8, 54], "900 K": [0.071, 0.57, 5.7, 54]}, "undoped_seebeck_coefficient_microvolt_per_K": {"600 K": 32, "900 K": 27}, "undoped_seebeck_coefficient_with_scattering_by_density_of_states_microvolt_per_K": {"600 K": -586, "900 K": -435}, "undoped_conductivity_over_relaxation_time_1e18_per_ohm_m_s": {"600 K": 0.00079, "900 K": 0.042}, "undoped_carriers_of_each_sign_per_cm3": {"600 K": 7000000000000000.0, "900 K": 3.9e+17}, "fermi_level_above_the_conduction_band_bottom_eV": {"300 K": [-0.08, -0.02, 0.07, 0.33], "600 K": [-0.22, -0.1, 0.04, 0.32], "900 K": [-0.37, -0.2, -0.01, 0.31]}, "conductivity_mass_in_electron_masses": {"300 K": [0.47, 0.47, 0.48, 0.53], "600 K": [0.48, 0.48, 0.49, 0.52], "900 K": [0.49, 0.49, 0.5, 0.52]}, "seebeck_mass_in_electron_masses": {"300 K": [1.0, 1.0, 1.0, 1.2], "600 K": [1.0, 1.0, 1.0, 1.3], "900 K": [1.1, 1.1, 1.1, 1.3]}, "highest_power_factor_over_relaxation_time_1e10_W_per_m_K2_s": {"300 K": 9.2, "600 K": 29, "900 K": 62}, "doping_at_that_power_factor_per_cm3": {"300 K": 9e+19, "600 K": 1e+21, "900 K": 1e+21}, "seebeck_coefficient_at_that_power_factor_microvolt_per_K": {"300 K": -132, "600 K": -73, "900 K": -107}, "with_a_coefficient_of_at_least_100_microvolt_per_K": {"highest_power_factor_over_relaxation_time_1e10_W_per_m_K2_s": {"600 K": 26}, "doping_at_that_power_factor_per_cm3": {"600 K": 3e+20}, "seebeck_coefficient_at_that_power_factor_microvolt_per_K": {"600 K": -123}}, "gap_of_these_bands_eV": 1.02}, "structure": {"cell": {"a": 5.083}, "sites": [["Si", "3c", 0, 0.5, 0.5], ["P", "4e", 0.2274, 0.2274, 0.2274]], "relaxed_in": "r²SCAN", "starting_structure": "a calculated one from the Alexandria database"}, "ground_state": {"method": "r²SCAN", "program": "dft", "energy_above_hull_meV_per_atom": 31, "magnetic_order": "none"}, "notes_on_the_results": {"notes": ["The bands are r²SCAN's, corrected by a fit to HSE06's own levels at 56 k-points. Near the edges the fit misses a point that is left out of it by about 1 meV, on average.", "The bands have a gap of 1.02 eV, against a gap of 0.60 eV in r²SCAN with spin–orbit coupling.", "Within 0.3 eV of their bottom, the conduction bands have minima at Γ (one valley, shared by 2 bands).", "The undoped crystal's own electrons and holes change the coefficient by 10 μV/K or more up to 10¹⁸ per cm³ at 900 K, and the second set's often at heavier doping and lower temperature too. Those values hang on the gap, and on giving electrons and holes the same relaxation time.", "The undoped values hang on the gap, and the coefficient above all on the assumption that electrons and holes have the same relaxation time. At 600 and 900 K the two sets disagree even in its sign, so the bands alone don't settle it. At 600 K they hold only for a perfect crystal, since a real one's defects can outnumber so few carriers. At 300 K the gap is too wide for the sums to give them.", "The highest power factor is sought among the dopings of 10¹⁷ to 10²¹ per cm³ that give the coefficient the carriers' own sign, and leave the Fermi level within 0.5 eV of the gap. At 600 and 900 K it is still rising at one of those limits. At 600 K its coefficient is under 100 μV/K in size, so the carriers' own conduction of heat would leave a poor thermoelectric.", "The remaining notes are on the crystal's structure and ground state.", "At its size, the gap in r²SCAN is typically 20 to 40% too narrow, by our tests, and can be under half the real one."]}, "run_times": {"this_property": ["r²SCAN+SOC single point with band energies, 3 runs (7 atoms, 128 k-points): from 9 s (bands at 8 k-points) to 12 s (bands at 28 k-points) on 4 vCPUs (AMD EPYC), summing to 30 s.", "r²SCAN+SOC single point with band energies, 2 runs (7 atoms, 128 k-points): 9 s (bands at 151 k-points) and 12 s (bands at 119 k-points) on 16 vCPUs (AMD EPYC).", "Gaussian-process model of a hybrid's correction to the bands, 3 runs: 2 s each on 4 vCPUs (AMD EPYC), summing to 6 s.", "HSE06+SOC single point with band energies, 2 runs (7 atoms, 54 k-points, light settings): 32 s (bands at 20 k-points) and 37 s (bands at 28 k-points) on 16 vCPUs (AMD EPYC).", "BoltzTraP2, band interpolation and Boltzmann transport (7 atoms, 16 bands, 281 irreducible k-points): 6 s on 4 vCPUs (AMD EPYC).", "BoltzTraP2, band interpolation and search for valleys (7 atoms, 16 bands, 281 irreducible k-points): 4 s on 4 vCPUs (AMD EPYC).", "Together these used 27 vCPU-minutes."]}}